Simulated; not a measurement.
{"material": "amorphous SiO₂/largely crystalline HfO₂ with an oxide layer of 75% Al and 25% Y", "family": "dipole layers between amorphous silica and largely crystalline hafnia", "design": {"dopant": "Al", "codopant": "Y", "share": 25}, "added_cations_1e14_per_cm2": {"Al": 5.44, "Y": 1.81}, "method": "Learned potentials made this structure. NEP89 quenched the two films, and PET-MAD relaxed them, and then, with every mass set to 25 u, melted the middle of the stack at 5000 K, held it at 3200 K for 4.5 ps, cooled it to 1400 K in 9 ps and then to 100 K, and relaxed it. r²SCAN at 500 eV (PAW, Γ point, dipole correction) then relaxed it for up to 12 steps, towards 0.12 eV/Å. Atoms tagged 0 stayed where the potentials put them, and those tagged 2 moved as one body. The undoped stacks' and crystalline oxides' values were calculated beforehand in the DFT code, with the same PAW files. A threshold shift is the vacuum step of a blank, which is the same stack with a layer of HfO₂, less this stack's.", "check_against_measurements": "This method missed its check: for six elements, differences between mean shifts were 0.32 V off, where 0.25 was allowed and predicting no change gives 0.44. That supports a large change's direction, and not its size. The other quantities are unchecked. Measured with Al alone, in other stacks: +40 mV for each 10¹⁴/cm² (Suarez-Segovia et al., IEEE Electron Device Letters), and +0.12 V for 0.56 nm of its oxide (Zheng et al., IEEE Transactions on Electron Devices, 2022). Measured with Y alone, in other stacks: −0.14 V for 0.1 nm of its oxide, and −0.22 V for 0.7 nm (Zheng et al., IEEE Transactions on Electron Devices, 2022).", "limits": "There is no silicon channel, gate metal or fixed charge, and the layer was put at the interface by hand. The potentials have no explicit long-range electrostatics. PET-MAD's energies favour large dipoles more than r²SCAN's do, so it probably exaggerates differences between layers. The slab's free faces can set its gap. The melt's height is fixed by an assumed volume for each oxide, which the added thickness mostly repeats.", "note": "This is one small glass. Its step scatters from glass to glass by 0.6 to 1.2 V, depending on the layer, so only the mean of many is a prediction. A state's shares are as the DFT code divides it among the atoms, and another division would give other shares.", "zero_of_the_shifts": "The blank only adds HfO₂ to HfO₂, which should shift nothing, yet its vacuum step lies 0.26 ± 0.05 V from that of the stack with no layer, for an unknown cause. So the zero of these shifts is unsure by about that much, and those from the blank were mostly more negative than the measured ones. This layer's mean shift is negative from the blank and positive from the stack with no layer, so the calculation doesn't show which way it moves a threshold.", "threshold_shift_of_all_cells_V": {"mean": -0.074, "standard_error": 0.081, "cells": 128, "mean_from_the_stack_with_no_layer": 0.19}, "r2SCAN": {"vacuum_step_hafnia_less_silica_eV": -1.985, "slab_gap_eV": 4.037, "highest_filled_state_shares": {"O": 0.94, "Si": 0.0, "Hf": 0.03, "Al": 0.02, "Y": 0.0}, "lowest_empty_state_shares": {"O": 0.39, "Si": 0.0, "Hf": 0.61, "Al": 0.0, "Y": 0.0}, "threshold_shift_V": 0.414, "largest_force_left_eV_per_angstrom": 0.107, "dopants": {"Al": {"effective_coordination_number": 3.85, "oxygen_bond_angstrom": 1.778, "share_of_its_oxygens_on_Si": 0.5, "share_of_its_oxygens_on_Hf": 0.4}, "Y": {"effective_coordination_number": 4.73, "oxygen_bond_angstrom": 2.232, "share_of_its_oxygens_on_Si": 0.56, "share_of_its_oxygens_on_Hf": 0.44}}, "Si_O_Si_bridges": 41, "oxygens_on_one_Si": 14, "O_O_bonds": 0}, "structure_from_the_learned_potentials": {"cell_angstrom": [10.5, 10.5, 29.0], "elements": "O Si Si O O Si Si O O Si O O O O O O Si Si O O O O O Si O O O O O Si O O Si Si Si O O O O O Si O Si O O Si O Si O O O O O O Si Si Si O Si O Si O O O O O Si Si Si O O O O O O O Hf O O Hf Hf O Hf O Hf O O Hf O O O Hf O O Hf O Hf O O Hf O O O O Hf O O O Hf Hf O O O Hf O Hf O Hf O O O Hf O Hf O Hf O O O Hf O O Hf O O Hf O Hf O O O Hf O O O O O Al O Al Al Al O O O O O Al O Al O O Y Y", "tags": "01110110100100100000110011110000010110001101001101000110001101001101100012212112121121211212222111121122221221122221211121122112121112212211212211111111111111111111", "positions_angstrom": [[3.617, 1.126, 7.534], [1.545, 1.272, 11.014], [8.194, 10.059, 14.463], [7.934, 1.076, 10.447], [2.63, 7.328, 5.707], [5.851, 6.163, 12.679], [2.143, 2.861, 13.55], [6.095, 4.151, 5.944], [4.682, 5.055, 13.173], [1.507, 3.139, 6.33], [9.418, 0.23, 6.161], [1.89, 8.165, 10.149], [2.141, 4.634, 6.091], [0.182, 6.115, 6.153], [6.112, 2.922, 10.288], [10.441, 2.784, 5.998], [6.279, 2.517, 6.134], [1.749, 6.162, 6.483], [7.219, 9.412, 7.012], [8.988, 1.961, 8.084], [1.951, 4.477, 13.821], [2.44, 0.003, 11.497], [2.459, 2.173, 5.433], [8.832, 9.543, 7.114], [8.392, 9.127, 15.858], [2.659, 1.917, 10.047], [0.512, 6.126, 10.92], [4.354, 8.689, 10.99], [9.32, 8.074, 6.717], [2.61, 7.685, 8.803], [4.846, 8.746, 6.474], [6.202, 2.205, 7.733], [6.778, 5.261, 6.934], [9.276, 8.071, 12.532], [9.443, 6.507, 7.089], [0.089, 1.079, 10.258], [9.034, 0.901, 14.691], [1.699, 2.822, 7.925], [9.465, 6.393, 8.72], [7.808, 2.2, 5.682], [1.376, 7.388, 11.49], [4.195, 9.976, 13.272], [3.26, 8.761, 6.25], [9.621, 2.723, 16.613], [5.09, 1.649, 5.418], [9.194, 1.832, 6.459], [1.26, 2.289, 12.273], [4.016, 10.096, 11.704], [9.324, 9.931, 8.612], [8.885, 4.66, 10.772], [3.969, 6.852, 9.116], [2.619, 8.9, 7.728], [6.53, 4.688, 8.434], [2.551, 6.897, 12.461], [6.46, 1.552, 11.063], [3.077, 2.262, 8.561], [6.088, 8.315, 7.38], [6.265, 6.781, 6.89], [9.477, 6.091, 10.344], [1.342, 2.354, 14.889], [3.602, 1.123, 5.903], [5.2, 0.559, 11.036], [8.343, 5.433, 6.59], [1.749, 6.509, 8.091], [8.453, 9.433, 12.98], [9.316, 4.434, 14.285], [5.746, 3.326, 8.811], [9.211, 0.902, 9.356], [5.066, 7.563, 10.098], [5.972, 8.356, 9.013], [3.092, 10.142, 5.4], [4.138, 3.494, 8.661], [4.583, 2.265, 18.964], [0.37, 7.846, 21.576], [0.419, 9.597, 23.531], [9.612, 7.632, 18.486], [1.785, 9.595, 22.056], [4.703, 8.744, 15.937], [6.794, 9.564, 20.054], [7.034, 2.588, 22.075], [8.111, 6.21, 17.709], [5.623, 0.843, 21.586], [8.291, 2.682, 18.059], [3.788, 4.686, 19.155], [9.626, 4.339, 23.167], [9.761, 2.282, 19.35], [8.478, 9.593, 23.596], [3.076, 3.24, 17.939], [6.539, 10.117, 14.72], [8.145, 4.338, 21.788], [4.126, 7.347, 18.289], [7.034, 6.089, 22.074], [3.221, 9.593, 23.591], [8.48, 6.093, 23.596], [1.785, 2.594, 22.054], [6.924, 7.93, 17.804], [5.608, 7.939, 19.378], [5.747, 6.465, 11.077], [1.747, 1.532, 17.527], [7.037, 9.59, 22.07], [9.079, 4.695, 18.666], [1.552, 9.632, 19.904], [5.664, 2.589, 23.547], [5.618, 4.338, 21.588], [1.784, 6.095, 22.056], [2.9, 7.846, 21.772], [9.566, 6.36, 16.262], [8.148, 7.84, 21.783], [9.624, 7.841, 23.166], [5.583, 4.218, 19.502], [6.608, 6.094, 19.736], [5.62, 7.834, 21.588], [8.478, 2.588, 23.6], [9.626, 0.842, 23.165], [5.665, 6.087, 23.547], [0.884, 7.811, 19.308], [0.368, 4.344, 21.575], [5.899, 0.827, 19.438], [0.635, 9.677, 15.284], [1.628, 7.95, 17.4], [0.421, 2.594, 23.532], [0.221, 1.02, 15.94], [6.753, 4.141, 17.746], [4.367, 4.342, 23.169], [5.663, 9.591, 23.537], [0.38, 4.208, 19.454], [1.33, 4.338, 17.698], [2.902, 0.843, 21.77], [6.985, 2.6, 19.926], [4.367, 7.842, 23.169], [1.338, 6.007, 19.938], [5.076, 9.864, 18.313], [0.767, 0.895, 19.168], [2.898, 4.347, 21.772], [0.42, 6.093, 23.533], [6.422, 9.614, 16.816], [0.373, 0.848, 21.574], [4.368, 0.841, 23.167], [10.259, 10.324, 17.689], [1.737, 2.667, 19.892], [8.151, 0.841, 21.78], [10.275, 8.454, 16.502], [3.222, 2.594, 23.583], [3.221, 6.096, 23.588], [4.223, 3.968, 16.536], [8.719, 7.338, 11.171], [7.061, 5.798, 15.918], [5.903, 4.359, 16.155], [3.688, 2.49, 13.388], [8.294, 5.862, 14.576], [5.272, 3.182, 13.511], [3.072, 5.872, 13.762], [6.302, 3.342, 14.856], [0.34, 8.408, 12.243], [5.673, 7.498, 13.531], [6.585, 2.254, 12.544], [3.008, 6.564, 15.359], [5.167, 8.986, 14.237], [7.135, 0.943, 17.73], [3.372, 7.625, 16.705], [7.227, 5.403, 13.085], [9.164, 7.185, 13.861], [0.457, 4.479, 15.655], [8.472, 3.605, 12.534]]}, "structure_after_r2SCAN": {"cell_angstrom": [10.5, 10.5, 29.0], "elements": "O Si Si O O Si Si O O Si O O O O O O Si Si O O O O O Si O O O O O Si O O Si Si Si O O O O O Si O Si O O Si O Si O O O O O O Si Si Si O Si O Si O O O O O Si Si Si O O O O O O O Hf O O Hf Hf O Hf O Hf O O Hf O O O Hf O O Hf O Hf O O Hf O O O O Hf O O O Hf Hf O O O Hf O Hf O Hf O O O Hf O Hf O Hf O O O Hf O O Hf O O Hf O Hf O O O Hf O O O O O Al O Al Al Al O O O O O Al O Al O O Y Y", "tags": "01110110100100100000110011110000010110001101001101000110001101001101100012212112121121211212222111121122221221122221211121122112121112212211212211111111111111111111", "positions_angstrom": [[3.617, 1.126, 7.534], [1.597, 1.172, 10.98], [8.373, 9.859, 14.408], [7.981, 1.039, 10.4], [2.63, 7.328, 5.707], [6.011, 6.042, 12.595], [2.312, 2.688, 13.456], [6.095, 4.151, 5.944], [4.854, 4.904, 13.072], [1.507, 3.139, 6.33], [9.418, 0.23, 6.161], [1.912, 8.138, 10.16], [2.141, 4.634, 6.091], [0.182, 6.115, 6.153], [6.112, 2.866, 10.274], [10.441, 2.784, 5.998], [6.279, 2.517, 6.134], [1.749, 6.162, 6.483], [7.219, 9.412, 7.012], [8.988, 1.961, 8.084], [2.108, 4.286, 13.762], [2.508, -0.076, 11.491], [2.459, 2.173, 5.433], [8.832, 9.543, 7.114], [8.597, 8.882, 15.767], [2.699, 1.846, 10.03], [0.608, 6.005, 10.842], [4.402, 8.587, 11.038], [9.32, 8.074, 6.717], [2.61, 7.685, 8.803], [4.846, 8.746, 6.474], [6.202, 2.205, 7.733], [6.778, 5.261, 6.934], [9.404, 7.894, 12.518], [9.443, 6.507, 7.089], [0.132, 1.026, 10.236], [9.281, 0.647, 14.641], [1.699, 2.822, 7.925], [9.465, 6.393, 8.72], [7.808, 2.2, 5.682], [1.473, 7.244, 11.454], [4.328, 9.909, 13.26], [3.26, 8.761, 6.25], [9.92, 2.401, 16.499], [5.09, 1.649, 5.418], [9.194, 1.832, 6.459], [1.329, 2.182, 12.237], [4.087, 10.023, 11.693], [9.324, 9.931, 8.612], [9.001, 4.514, 10.689], [3.969, 6.852, 9.116], [2.619, 8.9, 7.728], [6.53, 4.688, 8.434], [2.667, 6.7, 12.369], [6.491, 1.465, 10.98], [3.077, 2.262, 8.561], [6.088, 8.315, 7.38], [6.265, 6.781, 6.89], [9.561, 5.968, 10.301], [1.615, 2.096, 14.811], [3.602, 1.123, 5.903], [5.24, 0.465, 10.95], [8.343, 5.433, 6.59], [1.749, 6.509, 8.091], [8.582, 9.253, 12.92], [9.489, 4.212, 14.161], [5.746, 3.326, 8.811], [9.251, 0.893, 9.331], [5.103, 7.507, 10.088], [5.972, 8.356, 9.013], [3.092, 10.142, 5.4], [4.138, 3.494, 8.661], [4.91, 1.902, 18.821], [0.728, 7.446, 21.422], [0.777, 9.198, 23.377], [9.877, 7.285, 18.388], [2.143, 9.196, 21.902], [4.885, 8.525, 15.852], [7.136, 9.182, 19.907], [7.392, 2.189, 21.921], [8.377, 5.873, 17.656], [5.98, 0.444, 21.432], [8.598, 2.312, 17.941], [4.116, 4.31, 19.004], [9.984, 3.94, 23.013], [10.097, 1.906, 19.203], [8.836, 9.194, 23.442], [3.389, 2.872, 17.779], [6.723, 9.922, 14.668], [8.503, 3.939, 21.634], [4.368, 7.03, 18.171], [7.392, 5.69, 21.92], [3.578, 9.194, 23.437], [8.838, 5.693, 23.442], [2.143, 2.195, 21.9], [7.18, 7.587, 17.668], [5.889, 7.584, 19.238], [5.831, 6.38, 11.004], [2.074, 1.137, 17.381], [7.395, 9.191, 21.916], [9.391, 4.322, 18.537], [1.865, 9.238, 19.755], [6.022, 2.189, 23.393], [5.976, 3.939, 21.434], [2.142, 5.696, 21.902], [3.258, 7.446, 21.618], [9.802, 6.047, 16.165], [8.506, 7.441, 21.629], [9.982, 7.442, 23.012], [5.897, 3.823, 19.354], [6.939, 5.718, 19.562], [5.978, 7.435, 21.434], [8.836, 2.189, 23.446], [9.984, 0.443, 23.011], [6.022, 5.688, 23.393], [1.169, 7.424, 19.166], [0.726, 3.945, 21.421], [6.217, 0.458, 19.311], [0.858, 9.354, 15.143], [1.861, 7.64, 17.255], [0.779, 2.195, 23.378], [0.524, 0.7, 15.812], [7.051, 3.748, 17.603], [4.725, 3.943, 23.015], [6.021, 9.192, 23.384], [0.697, 3.817, 19.305], [1.638, 3.95, 17.557], [3.26, 0.444, 21.616], [7.329, 2.218, 19.79], [4.725, 7.442, 23.015], [1.65, 5.624, 19.782], [5.345, 9.497, 18.251], [1.093, 0.509, 19.021], [3.256, 3.948, 21.618], [0.778, 5.693, 23.379], [6.659, 9.287, 16.704], [0.731, 0.449, 21.42], [4.726, 0.442, 23.013], [10.528, 10.002, 17.551], [2.073, 2.278, 19.741], [8.509, 0.442, 21.626], [10.492, 8.148, 16.364], [3.579, 2.195, 23.429], [3.579, 5.696, 23.434], [4.516, 3.619, 16.386], [8.814, 7.169, 11.182], [7.297, 5.522, 15.866], [6.182, 4.066, 16.045], [3.851, 2.342, 13.226], [8.489, 5.64, 14.501], [5.422, 3.05, 13.404], [3.23, 5.676, 13.65], [6.552, 3.161, 14.672], [0.463, 8.235, 12.259], [5.83, 7.372, 13.454], [6.688, 2.097, 12.461], [3.254, 6.336, 15.242], [5.303, 8.853, 14.156], [7.428, 0.579, 17.607], [3.607, 7.359, 16.598], [7.395, 5.288, 12.994], [9.324, 7.022, 13.864], [0.622, 4.169, 15.568], [8.58, 3.421, 12.427]]}, "run_times": ["melt and quench of 2 cells with the learned potential PET-MAD, 64 runs (164 atoms): 2,008 to 5,995 s each on 4 vCPUs (AMD EPYC, Intel Xeon).", "r²SCAN relaxation, 128 runs (164 atoms): 88 to 833 s each on 16 vCPUs (AMD EPYC, Intel Xeon).", "HSE06 single point, 4 runs (164 atoms): 411 to 614 s each on 16 vCPUs (AMD EPYC)."]}